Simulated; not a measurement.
{"formula": "MnAuSb2", "space_group": "Pm", "property": "plasma frequency and Fermi velocity", "method": {"name": "r²SCAN", "program": "The DFT code and BoltzTraP2 26.3.1", "known_error": "In our tests on 28 metals, its plasma frequencies missed the measured ones by 13% in the median and were mostly too high, most of all in the magnets Fe and FeSn, at 1.7 and 2.6 times the measured."}, "notes": ["BoltzTraP2 interpolated the bands from 630 irreducible k-points. The sums over the Fermi surface are at 300 K, without spin–orbit coupling. The plasma frequency is Drude's, unscreened. All electrons are taken to have one mean free path λ, which isn't calculated. Correlations that make electrons heavier are left out.", "These are the figures of the magnetic order that is given, and can change much with that order.", "The remaining notes are on the crystal's structure and ground state.", "r²SCAN can give a metal moments that are too large, or that the real one lacks, and can choose the wrong order."], "caution": "The crystal's structure or ground state is in some doubt; see the notes after the results.", "structure": {"cell": {"a": 4.132, "b": 3.915, "c": 5.598, "beta": 104.08}, "sites": [["Mn", "1a", 0, 0, 0], ["Au", "1b", 0.3232, 0.5, 0.3833], ["Sb", "1a", 0.8514, 0, 0.4739], ["Sb", "1b", 0.4659, 0.5, 0.9068]], "relaxed_in": "r²SCAN", "starting_structure": "a calculated one from the Alexandria database"}, "values": {"plasma_frequency_eV": 6.85, "rms_fermi_velocity_1e5_m_per_s": 9.6, "resistivity_times_mean_free_path_1e-16_ohm_m2": 10.6, "lowest_plasma_frequency_eV": 6.36, "highest_plasma_frequency_eV": 7.26, "resistivity_times_mean_free_path_along_best_axis_1e-16_ohm_m2": 9.63, "resistivity_times_mean_free_path_along_worst_axis_1e-16_ohm_m2": 11.7, "spin_polarisation_of_current_percent": 26}, "ground_state": {"method": "r²SCAN", "program": "dft", "energy_above_hull_meV_per_atom": 117, "magnetic_order": "ferromagnetic"}, "notes_on_the_results": {"notes": ["The plasma frequency is 7.26 eV along b, 6.90 at 5° from the normal to the bc plane and 6.36 at 5° from c, with a root mean square of 6.85.", "The resistivity times λ is 9.63 × 10⁻¹⁶ Ω m² along b, 10.8 at 6° from a and 11.7 at 6° from the normal to the ab plane, with a harmonic mean of 10.6.", "The mean plasma frequency is 5.44 eV for the majority spin and 4.16 eV for the minority spin, which add in squares. In these sums the two spins have 0.21 and 0.21 states per eV and atom, with root-mean-square velocities of 10.8 and 8.24 × 10⁵ m/s. With one relaxation time, the current's spin polarisation is 26%, in favour of the majority spin.", "The remaining notes are on the crystal's structure and ground state.", "The crystal's relaxation moved far from the starting structure."]}, "run_times": {"this_property": ["r²SCAN single point with band energies, 3 runs (4 atoms, 2,304 k-points, spin-polarised): from 50 s (bands at 320 k-points) to 55 s (bands at 630 k-points) on 16 vCPUs (Intel Xeon), summing to 2.7 min.", "BoltzTraP2, band interpolation and Boltzmann transport, 2 runs (4 atoms, 8 bands): 19 s (630 irreducible k-points) and 20 s (226 irreducible k-points) on 4 vCPUs (AMD EPYC).", "Together these used 45 vCPU-minutes."]}}